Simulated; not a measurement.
{"title": "the first reaction of ClF₃ near the Si–N back bond of (*N)SiF₃, on amorphous Si₃N₄ with 4.3 F and 4.3 NH per nm² (after 2 HF), at site 1", "sort": "an etchant's first reaction at a bond", "process": "chemical etching, by neutral molecules or atoms in a vacuum, with no ions, light or solvent", "equation": "the surface + ClF₃(g) → ClF₂ (on a further N72) + F (on the site's own Si71), with none of the surface's bonds parted", "notation": "A star marks an atom that is bound to the rest of the solid, a dot a dangling bond, and (g) one molecule or atom in the gas.", "surface": "amorphous Si₃N₄ with 4.3 F and 4.3 NH per nm². The surface had already been through (*N)₃SiF + HF(g) → (*N)₂SiF₂ + *NH. Then came (*N)₂SiF₂ + HF(g) → (*N)SiF₃ + *NH. Each earlier step gave the lowest such product that a search found, whatever its barrier. The values are those of this slab's site 1 alone, and a glass's other sites can differ widely, even with the same formula.", "molecules": ["ClF₃, chlorine trifluoride"], "method": {"slab": "The slab was cut from a glass that learned NEP potentials quenched from the melt, and that r²SCAN+rVV10 relaxed to zero stress. Its lower part is held, and the cut bonds there are capped with H. The learned PET-MAD-S 1.6 annealed both the glass and the slab's top, and r²SCAN+rVV10 then chose among several forms. For this record DFT relaxed all but the 39 held atoms of the slab's 99 (Si₃₁N₄₁H₂₀F₇), in a periodic cell of 10.73 by 10.87 Å at 87° (1.16 nm²) that is 27.5 Å high. The cell's sides and the held atoms' places were set beforehand, with our DFT code, another plane-wave PAW code.", "dft": "Plane-wave PAW DFT in VASP 6.6.1, with a cutoff of 500 eV, the Γ point alone, Gaussian smearing of 0.01 eV and a dipole correction. Each gas is one molecule in a box, at the same cutoff. The PAW datasets are VASP's Cl_h, F_GW_new, H_GW, N_GW_new and Si, whose projectors are applied in real space on slabs. Structures were converged on r²SCAN+rVV10's own forces, to 0.03 eV/Å unless a doubt says otherwise, by our optimiser, in which a learned potential only chooses the next point. Each energy is then a single point from a fresh start, with its total moment held at a whole number. Where a closed shell on a slab had orbitals that polarise easily, or a narrow gap, a start with opposed moments was tried too, and a triplet if that won, if the gap was narrow or, in r²SCAN+rVV10, if one atom had filled and empty levels close together. A molecule with a small gap was tried at other total moments. Other methods began from r²SCAN+rVV10's moments, and on a slab kept an open shell's total. The lowest state is given, and that search can miss a lower one. The values in HSE06-D3(BJ), rev-vdW-DF2 and RPBE are such single points on r²SCAN+rVV10's structures, and not those methods' own minima or saddles. RPBE has no dispersion term, so can put a state that dispersion binds, as it does a large adsorbed molecule, far too high. Short launches in RPBE start each run, seed its spins, and print the charges of r²SCAN+rVV10's orbitals, which they then hold still. Their energies and forces, of which VASP can warn, aren't used. HSE06's exact exchange is on VASP's coarser grid (PRECFOCK = Fast), which by an estimate puts about 1% of such cases off by 0.02 to 0.05 eV, or over 10% of a small value.", "search": "Paths were searched with the potential PET-MAD (PET-MAD-S 1.6, learned from r²SCAN without spin), with D3(BJ) added. From 6 choices of reacting atoms it relaxed 145 poses with the bonds half made, tried to climb from 23 of them to saddles, and drove the bonds from 10 other starts, and found 19 paths, repeats included. The choices were of these sorts: end on; side on. 3 of the lowest paths were then tried in DFT. The record gives one that runs downhill from the gas if there is one, and otherwise the lowest, preferring those without side reactions. Each saddle has a negative curvature in DFT, and was followed down on both sides. A lower path, or another reaction altogether, may exist. Any barrier between the gas and the path's start wasn't searched for in DFT. Beside those counts, a second search from 40 new starts, with another learned potential, offered DFT two further paths. The path that is given came from it. Paths that begin after some other reaction were refused. DFT also relaxed an adsorbed form that an earlier search had met on this surface, for this step or another. That didn't give this record's adsorbed state.", "zero_point_terms": "They are harmonic, from the vibrations of 9 atoms at and around the reacting bonds, with all the others held. DFT's are from central differences of 0.03 Å, which soften the turning of an X–H, so that a free H₂'s or HF's reads up to about 200i cm⁻¹. "}, "known_errors": ["Where 17 saddles from the same search were set against experiments, mostly for small molecules on silicon and metals, r²SCAN+rVV10's energy from the gas was off by 0.38 eV on average (70% of their mean size), and too low in 16. Against seven measured activation energies of eliminations from silanes, halodisilanes and germanes in the gas, r²SCAN+rVV10 with zero-point terms was off by 0.18 eV on average (8%), and missed our mark on the changes between like reactions (0.28 eV off, or about 100% of their mean size). On those molecules ωB97M-V (7%) and CCSD(T) (5%) met our marks. The highest step of one atom's removal didn't predict the measured activation energies of eight whole etches of Si and SiO₂, and missed our mark. Three of those, all by halogens or their atoms, had a stage for which no path to a stable product was found, and the other five were off by 0.8 eV on average (about 80%). These checks, and any counts of repeated searches, are from calculations in our DFT code, another code. The quickest 26 of 28 steps that were searched afresh in both codes had the same sort of outcome, though in one a search found only a part of the path. Their r²SCAN+rVV10 barriers and other energies differed by a mean 0.018 eV (under 2%), and by at most 0.05 eV but for two reaction energies (0.13 and 0.28 eV), whose searches probably found different products. The other 2 weren't compared.", "In a random 44 steps with a whole barrier, a harder search from another seed moved that by a mean 0.04 eV (3%), and lowered no highest saddle by over 0.05 eV, but in two it found only a barrier 0.3 or 0.5 eV (5 or 48%) higher. Of eight with a partial or stray path, it lowered one by 1.05 eV (75% of those barriers' mean). Of 11 with no barrier, it gave a saddle in one. ", "Energies are electronic ones, extrapolated to no smearing, with no zero-point, thermal or entropy terms and no spin–orbit coupling. They hold for this slab and coverage, and the slab's size wasn't varied for this case.", "A surface that earlier steps prepared may not be in its lowest form. ", "Only this bond was searched, so the etchant may react more easily at another. "], "doubts": ["This is one patch of 1.2 nm² of one glass, whose sites differ from each other and from other patches'. Its top has tetrahedra that share an edge, which may be unusually reactive."], "reacting_bonds": {"mechanism_searched": "A search for the cleavage of just this bond found no path from the whole etchant and surface. So this one asked only for one Cl–F bond's parting beside it, and the equation tells what followed.", "how_the_search_began": "end on", "bonds_to_break": ["F101–Cl100"], "pairs_that_the_search_drew_together": ["Si71–F101"]}, "outcome": "One saddle was found on the path. The path's end is barely a minimum, and would hardly last.", "values": [{"quantity": "barrier", "definition": "The energy of the saddle less that of the path's start.", "eV": {"r²SCAN+rVV10": 0.08, "HSE06-D3(BJ)": 0.06, "rev-vdW-DF2": 0.1, "RPBE": 0.13}, "agreement": "The slab's 3 methods with dispersion span 0.04 eV.", "zero_point_term_to_add_eV": {"r²SCAN+rVV10": 0.0}}, {"quantity": "saddle's energy from the gas", "definition": "The energy of the saddle less that of the reactants apart. It's negative where the saddle lies below the gas's level.", "eV": {"r²SCAN+rVV10": -1.12, "HSE06-D3(BJ)": -0.77, "rev-vdW-DF2": -1.15, "RPBE": -0.25}, "agreement": "The slab's 3 methods with dispersion agree on the sign, and span 0.38 eV, or 34% of r²SCAN+rVV10's value. RPBE, without dispersion, has the same sign as r²SCAN+rVV10.", "zero_point_term_to_add_eV": {"r²SCAN+rVV10": 0.02}}, {"quantity": "reverse barrier", "definition": "The energy of the saddle less that of the path's end.", "eV": {"r²SCAN+rVV10": 0.01, "HSE06-D3(BJ)": 0.07, "rev-vdW-DF2": -0.02, "RPBE": 0.01}, "agreement": "The slab's 3 methods with dispersion lie on both sides of zero, and span 0.09 eV.", "zero_point_term_to_add_eV": {"r²SCAN+rVV10": -0.01}}, {"quantity": "adsorption energy", "definition": "The energy of the path's start less that of the reactants apart. It's negative where the gas binds, before it reacts. Only places near the reacting sites were searched.", "eV": {"r²SCAN+rVV10": -1.21, "HSE06-D3(BJ)": -0.83, "rev-vdW-DF2": -1.25, "RPBE": -0.38}, "agreement": "The slab's 3 methods with dispersion agree on the sign, and span 0.42 eV, or 35% of r²SCAN+rVV10's value. RPBE, without dispersion, has the same sign as r²SCAN+rVV10.", "zero_point_term_to_add_eV": {"r²SCAN+rVV10": 0.02}}, {"quantity": "reaction energy", "definition": "The energy of the path's end less that of the reactants apart. It's negative where the step releases energy. The product is the minimum in which this path ends, and may not be the lowest.", "eV": {"r²SCAN+rVV10": -1.14, "HSE06-D3(BJ)": -0.84, "rev-vdW-DF2": -1.13, "RPBE": -0.26}, "agreement": "The slab's 3 methods with dispersion agree on the sign, and span 0.30 eV, or 26% of r²SCAN+rVV10's value. RPBE, without dispersion, has the same sign as r²SCAN+rVV10.", "zero_point_term_to_add_eV": {"r²SCAN+rVV10": 0.02}}], "rate_constants": {"about": "log₁₀ of rates in s⁻¹ over one saddle at one site, by harmonic transition-state theory. Each takes its method's energies, and r²SCAN+rVV10's quantum vibrations of the atoms that the zero-point terms cover, with those under 50 cm⁻¹ raised to that. The spread is that of the methods with dispersion. It isn't the whole error, since tunnelling, other paths, anharmonic motion and the other atoms' entropy are left out. None is given where a barrier is too low for the theory, or from a molecule that the method binds by under 3kT. They haven't been checked against measurements, and aren't rates of growth or etching.", "tables": [{"of": "From the path's start over the saddle. The molecule can desorb instead, so this doesn't rank gases by how readily they react.", "rates": [{"celsius": 25, "log10_per_second": {"r²SCAN+rVV10": 10.7, "HSE06-D3(BJ)": 11.1, "rev-vdW-DF2": 10.4, "RPBE": 10.0}, "spread_in_decades": 0.7}, {"celsius": 250, "log10_per_second": {"r²SCAN+rVV10": 11.3, "HSE06-D3(BJ)": 11.5, "rev-vdW-DF2": 11.2, "RPBE": 10.9}, "spread_in_decades": 0.3}, {"celsius": 600, "log10_per_second": {"r²SCAN+rVV10": 11.6, "HSE06-D3(BJ)": 11.8, "rev-vdW-DF2": 11.5, "RPBE": 11.4}, "spread_in_decades": 0.3}]}, {"of": "Backwards from the path's end over the saddle.", "rates": [{"celsius": 25, "log10_per_second": {"r²SCAN+rVV10": null, "HSE06-D3(BJ)": 11.5, "rev-vdW-DF2": null, "RPBE": null}}, {"celsius": 250, "log10_per_second": {"r²SCAN+rVV10": null, "HSE06-D3(BJ)": 12.0, "rev-vdW-DF2": null, "RPBE": null}}, {"celsius": 600, "log10_per_second": {"r²SCAN+rVV10": null, "HSE06-D3(BJ)": 12.2, "rev-vdW-DF2": null, "RPBE": null}}]}]}, "states": {"about": "All of these are r²SCAN+rVV10's, unless a key names another method. An atom's number is its place in the cell, and a bonded neighbour is any atom within about 1.3 times the sum of the covalent radii, which at a saddle can be a mere contact. Energies count from the surface before the step, with any arriving gas far away. An imaginary wavenumber is from DFT's curvature along a direction that the optimiser's model gave, so its size is roughly a lower limit. A slab's gap and edges are those of the whole thin slab at its k-points, surface states and underside included, so they aren't the material's own. Where a molecule has no bound empty level, its LUMO is a state of its box. The dipole is the whole cell's, and is positive where its positive end is on top. Bader's charges are from VASP's smooth valence density, in basins that critic2 found, and in tests lay up to 0.23 e from those of our DFT code (about 6% of Si's, and 10% of H's). ", "in_order": [{"state": "the surface before the step", "is": "a minimum", "bonded_neighbours_Å": {"Si71": "F95 1.57, F98 1.58, F96 1.58, N70 1.67"}, "bader_charges_e": {"Si71": 3.24}, "gap_eV": {"r²SCAN+rVV10": 4.21, "HSE06-D3(BJ)": 5.07}, "band_edges_from_the_vacuum_eV": {"r²SCAN+rVV10": {"highest_filled": -6.19, "lowest_empty": -1.97}, "HSE06-D3(BJ)": {"highest_filled": -6.88, "lowest_empty": -1.81}}, "dipole_e_Å": -0.58}, {"state": "the arriving gas", "is": "a molecule of ClF₃", "lengths_Å": {"F101–Cl100": 1.72}, "bonded_neighbours_Å": {"Cl100": "F102 1.61, F101 1.72, F103 1.72", "F101": "Cl100 1.72"}, "bader_charges_e": {"Cl100": 1.3, "F101": -0.47}, "homo_lumo_gap_eV": {"r²SCAN+rVV10": 3.45, "HSE06-D3(BJ)": 5.15}}, {"state": "the path's start", "is": "a minimum", "energy_eV": -1.21, "lengths_Å": {"F101–Cl100": 1.88, "Si71–F101": 2.73}, "bonded_neighbours_Å": {"Si71": "F95 1.57, F96 1.57, F98 1.59, N70 1.68", "Cl100": "F102 1.74, F103 1.74, F101 1.88, N72 2.15", "F101": "Cl100 1.88"}, "bader_charges_e": {"Si71": 3.25, "Cl100": 1.08, "F101": -0.58, "sum over the atoms from the gas": -0.4}, "gap_eV": {"r²SCAN+rVV10": 2.75, "HSE06-D3(BJ)": 3.78}, "dipole_e_Å": -1.03, "other_bonds_since_the_reactants": "N72–Cl100 formed"}, {"state": "the saddle", "is": "a saddle", "energy_eV": -1.12, "lengths_Å": {"F101–Cl100": 2.02, "Si71–F101": 2.09}, "bonded_neighbours_Å": {"Si71": "F95 1.58, F96 1.59, F98 1.62, F101 2.09, N70 1.71", "Cl100": "F103 1.70, F102 1.74, F101 2.02, N72 2.08", "F101": "Cl100 2.02, Si71 2.09"}, "bader_charges_e": {"Si71": 3.26, "Cl100": 1.1, "F101": -0.67, "sum over the atoms from the gas": -0.45}, "gap_eV": {"r²SCAN+rVV10": 2.42, "HSE06-D3(BJ)": 3.53}, "dipole_e_Å": -1.13, "other_bonds_since_the_reactants": "N72–Cl100 formed"}, {"state": "the path's end", "is": "a minimum", "energy_eV": -1.14, "lengths_Å": {"F101–Cl100": 2.15, "Si71–F101": 1.86}, "bonded_neighbours_Å": {"Si71": "F95 1.59, F96 1.61, F98 1.64, F101 1.86, N70 1.73", "Cl100": "F103 1.67, F102 1.73, N72 2.04", "F101": "Si71 1.86"}, "bader_charges_e": {"Si71": 3.27, "Cl100": 1.11, "F101": -0.75, "sum over the atoms from the gas": -0.49}, "gap_eV": {"r²SCAN+rVV10": 1.99, "HSE06-D3(BJ)": 3.14}, "dipole_e_Å": -1.2, "other_bonds_since_the_reactants": "N72–Cl100 formed"}]}, "structures": {"about": "Positions in Å of the reacting groups and the atoms that hold them, with the vacuum along +z. The minima and saddles are r²SCAN+rVV10's. The slab is periodic in its plane, so two bonded atoms may be printed a cell apart.", "the path's start": "N70 2.74 -0.39 13.53; Si71 3.04 0.08 15.12; N72 0.34 -2.20 13.92; F95 2.28 -0.78 16.18; F96 2.80 1.62 15.37; F98 4.59 -0.13 15.37; Cl100 -0.78 -0.84 15.15; F101 0.38 0.57 14.70; F102 -1.80 0.23 16.07; F103 -1.83 -2.19 15.49", "the saddle": "N70 2.71 -0.38 13.51; Si71 2.80 0.22 15.11; N72 0.34 -2.22 13.91; F95 2.30 -0.72 16.28; F96 2.69 1.79 15.32; F98 4.40 0.09 15.32; Cl100 -0.61 -0.94 15.25; F101 0.75 0.49 14.81; F102 -1.51 0.06 16.35; F103 -1.70 -2.22 15.50", "the path's end": "N70 2.70 -0.37 13.50; Si71 2.78 0.24 15.12; N72 0.34 -2.24 13.91; F95 2.48 -0.73 16.34; F96 2.79 1.84 15.31; F98 4.42 0.12 15.20; Cl100 -0.51 -1.08 15.36; F101 0.94 0.46 14.99; F102 -1.38 -0.22 16.59; F103 -1.61 -2.33 15.51"}, "run_times": ["search for the lowest product with the learned potential PET-MAD and D3(BJ), 3 runs (97 to 103 atoms): 363 to 396 s each on 16 vCPUs (AMD EPYC, Intel Xeon).", "r²SCAN+rVV10 relaxation in VASP, with the learned potential PET-MAD choosing the steps, 2 runs (95 to 97 atoms): 328 to 342 s each on 16 vCPUs (AMD EPYC).", "r²SCAN+rVV10 single point in VASP, after a rough start in RPBE, 20 runs (95 to 103 atoms): 145 to 611 s each on 32 vCPUs (AMD EPYC, Intel Xeon).", "r²SCAN+rVV10 relaxation of a molecule in VASP, with the learned potential PET-MAD choosing the steps, 4 runs (2 to 5 atoms): 112 to 225 s each on 8 vCPUs (AMD EPYC, Intel Xeon).", "r²SCAN+rVV10 single point of a molecule in VASP, after a rough start in RPBE, 4 runs (2 to 5 atoms): 82 to 160 s each on 8 vCPUs (AMD EPYC).", "r²SCAN+rVV10 relaxation in VASP, with the learned potential PET-MAD choosing the steps, 15 runs (97 to 103 atoms): 210 to 1,728 s each on 32 vCPUs (AMD EPYC, Intel Xeon).", "relaxations with the learned potential PET-MAD and D3(BJ) (99 atoms): 523 s on 8 vCPUs (AMD EPYC).", "search for the step's paths with the learned potential PET-MAD and D3(BJ), 2 runs (103 atoms): 4,090 to 9,288 s each on 16 vCPUs (AMD EPYC).", "starts for a second search with the learned potential PET-MAD and D3(BJ), 2 runs (103 atoms): 252 to 417 s each on 8 vCPUs (AMD EPYC, Intel Xeon).", "searches for saddles and their ends with a learned potential, and not DFT, 2 runs (103 atoms): 154 to 296 s each on one shared H100.", "r²SCAN+rVV10 search for saddles and their ends in VASP, with the learned potential PET-MAD choosing the steps, 2 runs (103 atoms): 8,874 to 86,726 s each on 32 vCPUs (AMD EPYC).", "first guesses at the step's saddles with the learned potential PET-MAD and D3(BJ) (103 atoms): 407 s on 16 vCPUs (AMD EPYC).", "relaxations with a learned potential, and not DFT (98 atoms): 18 s on one shared H100.", "checks of the proposed structures with the learned potential PET-MAD and D3(BJ) (103 atoms): 53 s on 8 vCPUs (Intel Xeon).", "rev-vdW-DF2 single point of a molecule in VASP, after a rough start in RPBE, 2 runs (4 to 5 atoms): 32 to 90 s each on 8 vCPUs (AMD EPYC).", "RPBE single point of a molecule in VASP, after a rough start in RPBE, 2 runs (4 to 5 atoms): 15 to 54 s each on 8 vCPUs (AMD EPYC).", "HSE06-D3(BJ) single point of a molecule in VASP, after a rough start in RPBE, 2 runs (4 to 5 atoms): 27 to 32 s each on 8 vCPUs (AMD EPYC).", "rev-vdW-DF2 single point in VASP, after a rough start in RPBE, 6 runs (98 to 103 atoms): 114 to 620 s each on 16 vCPUs (AMD EPYC, Intel Xeon).", "RPBE single point in VASP, after a rough start in RPBE, 6 runs (98 to 103 atoms): 100 to 327 s each on 16 vCPUs (AMD EPYC, Intel Xeon).", "HSE06-D3(BJ) single point in VASP, after a rough start in RPBE, 6 runs (98 to 103 atoms): 198 to 1,187 s each on 32 vCPUs (AMD EPYC, Intel Xeon).", "r²SCAN+rVV10 force constants by finite differences in VASP, 7 runs (98 to 103 atoms): 1,544 to 4,081 s each on 32 vCPUs (AMD EPYC, Intel Xeon).", "r²SCAN+rVV10 force constants by finite differences in VASP, 2 runs (4 to 5 atoms): 644 to 661 s each on 8 vCPUs (AMD EPYC).", "single points on a second search's paths with the learned potential PET-MAD and D3(BJ) (103 atoms): 185 s on 4 vCPUs (Intel Xeon).", "search for open lines to the bond with the learned potential PET-MAD and D3(BJ) (103 atoms): 780 s on 16 vCPUs (Intel Xeon)."]}